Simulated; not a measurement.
{"material": "amorphous Al₀.₇Si₀.₃O₁.₆₅ on Si", "family": "amorphous insulators on silicon, germanium and other cubic channels", "design": {"channel": "Si", "host": "Al", "guest": "Si", "share": 0.3, "nitrogen": 0}, "what": "one periodic stack of amorphous Al₀.₇Si₀.₃O₁.₆₅ and Si(001), with two interfaces", "formula": "Al36O100Si103", "method": "A stack is periodic, with two abrupt interfaces on Si(001), and has no native oxide, interlayer, hydrogen or fixed charge. The insulator has just enough extra anions to take the electrons of the faces' cut bonds. The insulator was melted and quenched between the faces by the learned potential PET-MAD, with every mass set to 25 u, under restraints that keep the channel whole, its back bonds free of anions, the anions apart and the film unpolarised. Then r²SCAN relaxed it for up to about eight steps at one k-point, with the channel's inner planes held, and lined up the two sides by the potentials at their atoms. The insulator's edges are medians over 6 cells of the glass alone, which PET-MAD quenched and r²SCAN relaxed. They are from PBE0 with 1/ε∞ of exact exchange, in one snapshot of PET-MAD's zero-point and 300 K vibrations. The channel's edges are HSE06's at r²SCAN's lattice, with the valence edge raised as spin–orbit coupling raises r²SCAN's. The code is our DFT code, but for the channel's lattice and spin–orbit shift and the glass's ε∞, which are VASP's.", "check_against_measurements": {"summary": "This method failed its check, against internal photoemission from one group on 12 channels and photoemission from seven groups on silicon. Between channels, a change in the insulator's conduction edge over the channel's valence edge was 0.68 eV off (root mean square), where 0.5 was allowed and predicting no change gives 0.70. A change of insulator was 0.69 eV off for electrons, against 0.64, and 0.87 for holes, against 0.92. Without silica, both were about twice as far off as predicting no change. Against internal photoemission, the conduction edges of insulators other than silica lay 0.5 eV too low on silicon, on average, and 0.5 eV too high on germanium. Barriers for holes were 0.7 eV too high on average, and Al₂O₃'s and HfO₂'s on silicon 0.9 to 2.3 eV too high. Nine of the alloy channels weren't compared, SiGe among them. The channel's gap, which the barrier for electrons subtracts, is unchecked, as are the density, the permittivity and the bonds.", "properties": {}}, "caveats": ["The potential feels no long-range field, and it sets where the ions near the interface end up, and so the interface's dipole. Melting eight pairs again in r²SCAN moved their mean barriers by up to 0.7 eV, and the standard errors leave that out.", "A stack has a gap if r²SCAN gives it over 0.3 eV at its one k-point. The others are averaged in, and the mean is unsound if they are the majority.", "By our own rule, a cell is partly crystallised if its cations' strongest Bragg peak is over half a perfect crystal's. Glassy ones have 0.15 to 0.4 of it, and some lie between.", "The hybrid's gaps of these glasses can miss those of real films by about 2 eV either way. Silica's is 9.9 eV against a measured 8.9 (Afanas'ev and Stesmans, 2000)."], "why_null": "On silicon, melts by this potential put the conduction edges of Al₂O₃, AlN and ZrO₂ 0.9 to 1.7 eV below those from internal photoemission, so such melts' barriers are left null where the cations are mostly Al or mostly Zr.", "against_photoemission": "This very pair wasn't compared. In the check's Al₂O₃ on Si, the insulator's conduction edge over the channel's valence edge is 1.37 eV below the median of 4 series of measurements (whose values span 0.6 eV), and the barrier for holes is 1.87 eV above the median of 6 series of measurements (whose values span 1.0 eV). This design may miss by another amount.", "this_stack": {"electron_barrier_ev": null, "hole_barrier_ev": null, "r2scan_gap_at_one_k_point_ev": 0.619}, "mean_of_all_stacks": {"electron_barrier_ev": null, "hole_barrier_ev": null, "percent_with_a_gap": 100.0}, "partly_crystallised": false, "strongest_bragg_peak_of_the_cations": 0.181, "mean_atom_of_the_channel_faces": {"bonds_to_insulator_anions": 1.938, "bonds_to_insulator_cations": 0.0, "bonds_along_the_face": 0.0, "share_with_under_four_bonds": 0.062}, "largest_force_left_ev_angstrom": 0.121, "quench_ps": 14.1, "structure_from_learned_potential": {"lattice_angstrom": [[10.88, 0.0, 0.0], [0.0, 10.88, 0.0], [0.0, 0.0, 32.112]], "sites_fractional": [["Si", 0.0275, 0.0298, 0.4107], ["Si", 0.2261, 0.232, 0.4215], ["Si", 0.0433, 0.5241, 0.4264], ["Si", 0.2466, 0.7395, 0.4237], ["Si", 0.5332, 0.0028, 0.4216], ["Si", 0.7251, 0.2298, 0.4237], ["Si", 0.5127, 0.5241, 0.4265], ["Si", 0.7255, 0.7273, 0.4207], ["Si", 0.1292, 0.3785, 0.3799], ["Si", 0.3762, 0.1167, 0.3855], ["Si", 0.1309, 0.8704, 0.38], ["Si", 0.3782, 0.6265, 0.3804], ["Si", 0.6207, 0.3786, 0.3843], ["Si", 0.8698, 0.1331, 0.3793], ["Si", 0.6297, 0.8683, 0.3759], ["Si", 0.8819, 0.6192, 0.3859], ["Si", 0.002, 0.2552, 0.3382], ["Si", 0.2531, 0.0022, 0.3391], ["Si", 0.9963, 0.7476, 0.34], ["Si", 0.2541, 0.5016, 0.3381], ["Si", 0.4977, 0.2488, 0.3413], ["Si", 0.7532, 0.0003, 0.3372], ["Si", 0.4979, 0.7489, 0.3368], ["Si", 0.7522, 0.499, 0.3412], ["Si", 0.125, 0.125, 0.2964], ["Si", 0.375, 0.375, 0.2964], ["Si", 0.125, 0.625, 0.2964], ["Si", 0.375, 0.875, 0.2964], ["Si", 0.625, 0.125, 0.2964], ["Si", 0.875, 0.375, 0.2964], ["Si", 0.625, 0.625, 0.2964], ["Si", 0.875, 0.875, 0.2964], ["Si", 0.0, 0.0, 0.2541], ["Si", 0.25, 0.25, 0.2541], ["Si", 0.0, 0.5, 0.2541], ["Si", 0.25, 0.75, 0.2541], ["Si", 0.5, 0.0, 0.2541], ["Si", 0.75, 0.25, 0.2541], ["Si", 0.5, 0.5, 0.2541], ["Si", 0.75, 0.75, 0.2541], ["Si", 0.125, 0.375, 0.2117], ["Si", 0.375, 0.125, 0.2117], ["Si", 0.125, 0.875, 0.2117], ["Si", 0.375, 0.625, 0.2117], ["Si", 0.625, 0.375, 0.2117], ["Si", 0.875, 0.125, 0.2117], ["Si", 0.625, 0.875, 0.2117], ["Si", 0.875, 0.625, 0.2117], ["Si", 0.0, 0.25, 0.1694], ["Si", 0.25, 0.0, 0.1694], ["Si", 0.0, 0.75, 0.1694], ["Si", 0.25, 0.5, 0.1694], ["Si", 0.5, 0.25, 0.1694], ["Si", 0.75, 0.0, 0.1694], ["Si", 0.5, 0.75, 0.1694], ["Si", 0.75, 0.5, 0.1694], ["Si", 0.125, 0.125, 0.127], ["Si", 0.375, 0.375, 0.127], ["Si", 0.125, 0.625, 0.127], ["Si", 0.375, 0.875, 0.127], ["Si", 0.625, 0.125, 0.127], ["Si", 0.875, 0.375, 0.127], ["Si", 0.625, 0.625, 0.127], ["Si", 0.875, 0.875, 0.127], ["Si", 0.9936, 0.008, 0.0815], ["Si", 0.2481, 0.2516, 0.0843], ["Si", 0.0008, 0.4999, 0.0858], ["Si", 0.2471, 0.7553, 0.0858], ["Si", 0.5035, 0.9944, 0.0846], ["Si", 0.7451, 0.2547, 0.0833], ["Si", 0.4978, 0.5008, 0.0813], ["Si", 0.7447, 0.7539, 0.0837], ["Si", 0.1294, 0.3842, 0.0416], ["Si", 0.3717, 0.1167, 0.0459], ["Si", 0.1244, 0.8785, 0.0424], ["Si", 0.3681, 0.6346, 0.0416], ["Si", 0.6197, 0.3704, 0.0369], ["Si", 0.868, 0.1414, 0.0366], ["Si", 0.62, 0.8717, 0.0366], ["Si", 0.8709, 0.6238, 0.0458], ["Si", 0.9841, 0.2978, 0.9969], ["Si", 0.2653, 0.9856, 0.9996], ["Si", 0.0106, 0.7336, 0.005], ["Si", 0.2234, 0.5374, 0.998], ["Si", 0.4903, 0.2245, 0.9982], ["Si", 0.7184, 0.0281, 0.9969], ["Si", 0.4639, 0.7683, 0.9929], ["Si", 0.7636, 0.4948, 0.9996], ["O", 0.6465, 0.1574, 0.8979], ["Al", 0.7812, 0.8817, 0.7074], ["O", 0.1488, 0.9418, 0.6435], ["O", 0.5999, 0.1705, 0.6942], ["O", 0.4606, 0.7834, 0.7598], ["O", 0.6838, 0.1665, 0.5466], ["O", 0.7683, 0.7444, 0.9081], ["Si", 0.7793, 0.1888, 0.8825], ["O", 0.8448, 0.0366, 0.7074], ["O", 0.5592, 0.7129, 0.8671], ["Si", 0.259, 0.0444, 0.5591], ["Al", 0.3088, 0.0262, 0.8588], ["Si", 0.1861, 0.2316, 0.7237], ["O", 0.4541, 0.5016, 0.5872], ["Al", 0.8554, 0.8675, 0.9298], ["O", 0.8883, 0.4505, 0.8213], ["Al", 0.6543, 0.7485, 0.5785], ["Al", 0.4004, 0.3472, 0.5968], ["Al", 0.0298, 0.1843, 0.5632], ["O", 0.3963, 0.5464, 0.8761], ["O", 0.7655, 0.0148, 0.4905], ["O", 0.8836, 0.4113, 0.9807], ["O", 0.0284, 0.5686, 0.7753], ["Si", 0.5918, 0.4954, 0.7599], ["Al", 0.6747, 0.2379, 0.594], ["O", 0.8417, 0.2159, 0.7583], ["O", 0.616, 0.4216, 0.5319], ["O", 0.2944, 0.0872, 0.8079], ["O", 0.3097, 0.7994, 0.4639], ["O", 0.8348, 0.3128, 0.9065], ["O", 0.7553, 0.2739, 0.8395], ["O", 0.2255, 0.1981, 0.8797], ["O", 0.8495, 0.3106, 0.6766], ["Al", 0.897, 0.6896, 0.8749], ["O", 0.7164, 0.6086, 0.5671], ["O", 0.8788, 0.0809, 0.8778], ["Al", 0.5418, 0.0992, 0.6457], ["O", 0.8641, 0.4379, 0.5317], ["O", 0.5354, 0.5338, 0.8057], ["O", 0.452, 0.4915, 0.4702], ["Al", 0.1732, 0.5019, 0.7576], ["Si", 0.7826, 0.151, 0.5102], ["O", 0.0313, 0.7724, 0.6016], ["Si", 0.0495, 0.9279, 0.6078], ["O", 0.2131, 0.0721, 0.963], ["O", 0.7711, 0.2482, 0.4711], ["Si", 0.7389, 0.469, 0.555], ["O", 0.4099, 0.0039, 0.659], ["O", 0.8398, 0.7094, 0.82], ["O", 0.4946, 0.0475, 0.758], ["Al", 0.0049, 0.0451, 0.8452], ["O", 0.1622, 0.7573, 0.5333], ["O", 0.3623, 0.3505, 0.5385], ["Al", 0.7578, 0.9696, 0.6162], ["Si", 0.5508, 0.8669, 0.8636], ["O", 0.5184, 0.2372, 0.6116], ["Al", 0.0618, 0.517, 0.8335], ["Si", 0.2547, 0.2742, 0.5134], ["O", 0.0513, 0.2924, 0.9517], ["Al", 0.9371, 0.0866, 0.7531], ["O", 0.0284, 0.4651, 0.471], ["O", 0.2446, 0.7531, 0.9066], ["O", 0.3683, 0.8827, 0.9833], ["O", 0.1046, 0.0181, 0.567], ["Al", 0.8909, 0.3942, 0.6344], ["Al", 0.2564, 0.0052, 0.677], ["O", 0.1772, 0.4196, 0.8088], ["O", 0.0795, 0.5488, 0.5614], ["O", 0.6421, 0.846, 0.5363], ["O", 0.1398, 0.6378, 0.4323], ["O", 0.2666, 0.126, 0.5165], ["O", 0.407, 0.6592, 0.536], ["O", 0.8843, 0.5348, 0.897], ["O", 0.6181, 0.8861, 0.694], ["O", 0.2641, 0.3032, 0.4643], ["Al", 0.798, 0.8683, 0.8086], ["O", 0.0579, 0.6646, 0.8557], ["Al", 0.1217, 0.8049, 0.8789], ["O", 0.2693, 0.971, 0.7302], ["O", 0.5449, 0.9354, 0.4672], ["O", 0.2612, 0.6672, 0.6019], ["O", 0.1984, 0.1673, 0.6765], ["O", 0.642, 0.5124, 0.8798], ["Al", 0.4987, 0.8527, 0.6542], ["O", 0.1472, 0.9612, 0.8588], ["O", 0.4033, 0.7489, 0.682], ["O", 0.0863, 0.1445, 0.7453], ["Al", 0.7714, 0.1819, 0.6906], ["O", 0.959, 0.8458, 0.8865], ["O", 0.5938, 0.9602, 0.6188], ["O", 0.8802, 0.7826, 0.6844], ["O", 0.7311, 0.1312, 0.6327], ["O", 0.4863, 0.6922, 0.9474], ["O", 0.0745, 0.4116, 0.8777], ["O", 0.7536, 0.7986, 0.4639], ["O", 0.2863, 0.519, 0.9533], ["Al", 0.183, 0.2509, 0.6295], ["O", 0.1651, 0.375, 0.7233], ["O", 0.5147, 0.5705, 0.7251], ["Si", 0.3401, 0.055, 0.763], ["Al", 0.5477, 0.0599, 0.9226], ["Si", 0.4021, 0.6422, 0.5883], ["Al", 0.6403, 0.6521, 0.9215], ["Al", 0.1473, 0.2969, 0.8471], ["O", 0.1197, 0.1267, 0.433], ["O", 0.9174, 0.9907, 0.61], ["Al", 0.2908, 0.1765, 0.9301], ["O", 0.0181, 0.2084, 0.8258], ["O", 0.5668, 0.3484, 0.7552], ["O", 0.507, 0.737, 0.6071], ["O", 0.729, 0.8677, 0.7593], ["O", 0.0272, 0.2702, 0.6104], ["Si", 0.133, 0.6789, 0.5741], ["O", 0.2815, 0.6109, 0.7423], ["Al", 0.4693, 0.4852, 0.5246], ["O", 0.9477, 0.8038, 0.9675], ["O", 0.5873, 0.1077, 0.978], ["O", 0.6669, 0.9098, 0.8354], ["O", 0.1163, 0.3051, 0.5326], ["Al", 0.0191, 0.45, 0.5245], ["Si", 0.4074, 0.6793, 0.7273], ["Al", 0.8667, 0.5809, 0.7845], ["O", 0.6239, 0.6233, 0.4325], ["O", 0.7702, 0.8026, 0.6123], ["O", 0.4207, 0.9105, 0.8457], ["O", 0.1034, 0.6257, 0.9878], ["O", 0.7577, 0.3765, 0.598], ["O", 0.2791, 0.372, 0.6286], ["O", 0.9178, 0.1597, 0.5286], ["Al", 0.9697, 0.4017, 0.9205], ["O", 0.3371, 0.2001, 0.7394], ["O", 0.3961, 0.0758, 0.9049], ["Al", 0.5115, 0.2119, 0.7381], ["O", 0.6924, 0.5649, 0.9636], ["Al", 0.5672, 0.8937, 0.7486], ["O", 0.4027, 0.2601, 0.9595], ["Al", 0.8887, 0.7066, 0.6372], ["Al", 0.3115, 0.7917, 0.5182], ["Si", 0.5229, 0.5707, 0.8532], ["O", 0.3354, 0.9224, 0.5512], ["Al", 0.8801, 0.2869, 0.8045], ["O", 0.62, 0.1241, 0.4241], ["Al", 0.3392, 0.6319, 0.9186], ["Si", 0.6742, 0.8975, 0.4916], ["O", 0.2716, 0.1489, 0.5952], ["O", 0.9121, 0.551, 0.6341], ["Al", 0.7816, 0.4305, 0.8695], ["O", 0.9253, 0.9806, 0.7986], ["O", 0.5748, 0.9076, 0.9113], ["O", 0.7804, 0.9882, 0.9537], ["O", 0.7363, 0.5331, 0.7586]]}, "structure_after_r2scan": {"lattice_angstrom": [[10.88, 0.0, 0.0], [0.0, 10.88, 0.0], [0.0, 0.0, 32.112]], "sites_fractional": [["Si", 0.0319, 0.0341, 0.4082], ["Si", 0.2276, 0.2334, 0.4192], ["Si", 0.0446, 0.5272, 0.4255], ["Si", 0.2447, 0.7419, 0.4243], ["Si", 0.5359, 0.001, 0.4259], ["Si", 0.7247, 0.2274, 0.4246], ["Si", 0.5198, 0.5189, 0.4269], ["Si", 0.7283, 0.7246, 0.4227], ["Si", 0.1295, 0.3814, 0.3791], ["Si", 0.379, 0.1134, 0.3868], ["Si", 0.131, 0.869, 0.3795], ["Si", 0.379, 0.6251, 0.3833], ["Si", 0.6244, 0.3766, 0.3842], ["Si", 0.8664, 0.1311, 0.3796], ["Si", 0.6301, 0.8677, 0.379], ["Si", 0.8833, 0.6212, 0.3861], ["Si", 0.0015, 0.2547, 0.3383], ["Si", 0.2543, 0.0032, 0.3391], ["Si", 0.996, 0.7478, 0.3395], ["Si", 0.2565, 0.5039, 0.3381], ["Si", 0.4988, 0.2471, 0.3415], ["Si", 0.7503, 0.9976, 0.3376], ["Si", 0.4983, 0.7483, 0.3384], ["Si", 0.7536, 0.5001, 0.3411], ["Si", 0.125, 0.125, 0.2964], ["Si", 0.375, 0.375, 0.2964], ["Si", 0.125, 0.625, 0.2964], ["Si", 0.375, 0.875, 0.2964], ["Si", 0.625, 0.125, 0.2964], ["Si", 0.875, 0.375, 0.2964], ["Si", 0.625, 0.625, 0.2964], ["Si", 0.875, 0.875, 0.2964], ["Si", 0.0, 0.0, 0.2541], ["Si", 0.25, 0.25, 0.2541], ["Si", 0.0, 0.5, 0.2541], ["Si", 0.25, 0.75, 0.2541], ["Si", 0.5, 0.0, 0.2541], ["Si", 0.75, 0.25, 0.2541], ["Si", 0.5, 0.5, 0.2541], ["Si", 0.75, 0.75, 0.2541], ["Si", 0.125, 0.375, 0.2117], ["Si", 0.375, 0.125, 0.2117], ["Si", 0.125, 0.875, 0.2117], ["Si", 0.375, 0.625, 0.2117], ["Si", 0.625, 0.375, 0.2117], ["Si", 0.875, 0.125, 0.2117], ["Si", 0.625, 0.875, 0.2117], ["Si", 0.875, 0.625, 0.2117], ["Si", 0.0, 0.25, 0.1694], ["Si", 0.25, 0.0, 0.1694], ["Si", 0.0, 0.75, 0.1694], ["Si", 0.25, 0.5, 0.1694], ["Si", 0.5, 0.25, 0.1694], ["Si", 0.75, 0.0, 0.1694], ["Si", 0.5, 0.75, 0.1694], ["Si", 0.75, 0.5, 0.1694], ["Si", 0.125, 0.125, 0.127], ["Si", 0.375, 0.375, 0.127], ["Si", 0.125, 0.625, 0.127], ["Si", 0.375, 0.875, 0.127], ["Si", 0.625, 0.125, 0.127], ["Si", 0.875, 0.375, 0.127], ["Si", 0.625, 0.625, 0.127], ["Si", 0.875, 0.875, 0.127], ["Si", 0.9951, 0.0065, 0.082], ["Si", 0.2494, 0.2502, 0.0848], ["Si", 0.0016, 0.4987, 0.0865], ["Si", 0.2488, 0.7541, 0.0859], ["Si", 0.5048, 0.9928, 0.0849], ["Si", 0.7461, 0.2532, 0.0834], ["Si", 0.4991, 0.499, 0.0819], ["Si", 0.7453, 0.7531, 0.0845], ["Si", 0.1305, 0.3819, 0.0426], ["Si", 0.3726, 0.115, 0.0466], ["Si", 0.1251, 0.877, 0.043], ["Si", 0.3704, 0.6316, 0.0423], ["Si", 0.6191, 0.3681, 0.0371], ["Si", 0.8694, 0.1382, 0.0369], ["Si", 0.6215, 0.8684, 0.0371], ["Si", 0.8701, 0.6218, 0.0473], ["Si", 0.9834, 0.2968, 0.9989], ["Si", 0.2681, 0.9827, 0.0009], ["Si", 0.0101, 0.7305, 0.0073], ["Si", 0.2236, 0.5356, 0.9999], ["Si", 0.4937, 0.2185, 0.9991], ["Si", 0.7203, 0.0235, 0.9979], ["Si", 0.4656, 0.7654, 0.9941], ["Si", 0.7634, 0.4934, 0.0015], ["O", 0.6496, 0.1553, 0.8997], ["Al", 0.782, 0.876, 0.7036], ["O", 0.1367, 0.9436, 0.6442], ["O", 0.5969, 0.16, 0.6898], ["O", 0.4657, 0.7742, 0.7598], ["O", 0.6991, 0.1318, 0.5462], ["O", 0.7706, 0.7389, 0.9081], ["Si", 0.7824, 0.1849, 0.8836], ["O", 0.8407, 0.0332, 0.7059], ["O", 0.5604, 0.7056, 0.8667], ["Si", 0.2511, 0.0487, 0.5588], ["Al", 0.3106, 0.0199, 0.8588], ["Si", 0.189, 0.2223, 0.7239], ["O", 0.4421, 0.4958, 0.5766], ["Al", 0.8568, 0.8608, 0.931], ["O", 0.895, 0.4465, 0.8234], ["Al", 0.6522, 0.7322, 0.5763], ["Al", 0.3908, 0.3354, 0.5942], ["Al", 0.0355, 0.1908, 0.5628], ["O", 0.3999, 0.5396, 0.878], ["O", 0.7884, 0.0089, 0.4856], ["O", 0.8818, 0.4078, 0.9838], ["O", 0.0319, 0.5607, 0.7756], ["Si", 0.5936, 0.4837, 0.7606], ["Al", 0.6636, 0.235, 0.586], ["O", 0.85, 0.2129, 0.7625], ["O", 0.6233, 0.3655, 0.5407], ["O", 0.2993, 0.0766, 0.8072], ["O", 0.3055, 0.8142, 0.4627], ["O", 0.8395, 0.3073, 0.9083], ["O", 0.7594, 0.2733, 0.8415], ["O", 0.2341, 0.1926, 0.8801], ["O", 0.8532, 0.2914, 0.6749], ["Al", 0.9004, 0.6848, 0.8753], ["O", 0.6858, 0.5879, 0.5571], ["O", 0.879, 0.0748, 0.8774], ["Al", 0.5411, 0.0871, 0.6409], ["O", 0.8668, 0.4331, 0.5336], ["O", 0.5358, 0.5196, 0.8067], ["O", 0.4763, 0.4749, 0.4728], ["Al", 0.1769, 0.4938, 0.7584], ["Si", 0.7957, 0.1423, 0.5082], ["O", 0.0322, 0.7689, 0.6013], ["Si", 0.0408, 0.9254, 0.6073], ["O", 0.2164, 0.0686, 0.964], ["O", 0.7731, 0.2471, 0.4721], ["Si", 0.7408, 0.452, 0.5567], ["O", 0.406, 0.9946, 0.6557], ["O", 0.8439, 0.7039, 0.82], ["O", 0.4992, 0.0387, 0.7565], ["Al", 0.006, 0.0394, 0.8445], ["O", 0.1628, 0.7752, 0.5334], ["O", 0.3678, 0.3241, 0.536], ["Al", 0.7432, 0.9547, 0.5988], ["Si", 0.5517, 0.8592, 0.8619], ["O", 0.5107, 0.2275, 0.6072], ["Al", 0.0662, 0.5116, 0.8342], ["Si", 0.2489, 0.269, 0.5107], ["O", 0.0524, 0.292, 0.954], ["Al", 0.9342, 0.0841, 0.7514], ["O", 0.0188, 0.462, 0.4689], ["O", 0.2456, 0.7473, 0.9082], ["O", 0.3713, 0.8803, 0.9845], ["O", 0.1002, 0.0201, 0.5687], ["Al", 0.894, 0.3825, 0.6342], ["Al", 0.2549, 0.9985, 0.6757], ["O", 0.1821, 0.4139, 0.8097], ["O", 0.0784, 0.5587, 0.5562], ["O", 0.681, 0.8644, 0.5429], ["O", 0.1409, 0.639, 0.4367], ["O", 0.2437, 0.1212, 0.5143], ["O", 0.412, 0.6916, 0.5339], ["O", 0.8883, 0.5303, 0.8985], ["O", 0.6173, 0.8771, 0.6925], ["O", 0.2648, 0.3041, 0.4627], ["Al", 0.7996, 0.8609, 0.8062], ["O", 0.0616, 0.6591, 0.8561], ["Al", 0.1249, 0.7992, 0.8793], ["O", 0.2733, 0.9634, 0.7287], ["O", 0.5574, 0.9354, 0.4725], ["O", 0.2619, 0.6633, 0.5985], ["O", 0.2024, 0.1643, 0.6758], ["O", 0.6452, 0.5079, 0.8811], ["Al", 0.4988, 0.8419, 0.653], ["O", 0.1482, 0.9558, 0.8592], ["O", 0.4056, 0.7393, 0.6823], ["O", 0.0882, 0.134, 0.7444], ["Al", 0.7661, 0.1629, 0.6795], ["O", 0.9644, 0.8376, 0.8892], ["O", 0.5877, 0.9435, 0.6163], ["O", 0.8844, 0.7755, 0.6827], ["O", 0.7176, 0.1207, 0.6259], ["O", 0.4884, 0.6898, 0.9485], ["O", 0.0801, 0.4063, 0.8787], ["O", 0.7566, 0.7861, 0.4682], ["O", 0.2866, 0.5161, 0.9552], ["Al", 0.1815, 0.2559, 0.631], ["O", 0.1681, 0.366, 0.7244], ["O", 0.5187, 0.5613, 0.7259], ["Si", 0.3444, 0.0458, 0.762], ["Al", 0.5525, 0.0524, 0.9223], ["Si", 0.4009, 0.6429, 0.5814], ["Al", 0.6425, 0.6482, 0.922], ["Al", 0.1537, 0.2919, 0.8484], ["O", 0.1185, 0.1313, 0.4323], ["O", 0.904, 0.9776, 0.6057], ["Al", 0.2973, 0.1688, 0.9305], ["O", 0.025, 0.2031, 0.8284], ["O", 0.568, 0.3375, 0.7542], ["O", 0.5095, 0.7194, 0.6066], ["O", 0.7349, 0.8582, 0.7564], ["O", 0.0274, 0.2738, 0.6106], ["Si", 0.1343, 0.6854, 0.5713], ["O", 0.2861, 0.6023, 0.7435], ["Al", 0.4866, 0.4397, 0.5243], ["O", 0.942, 0.7996, 0.9707], ["O", 0.5895, 0.1018, 0.979], ["O", 0.6638, 0.8995, 0.8314], ["O", 0.119, 0.3142, 0.5324], ["Al", 0.0189, 0.4532, 0.522], ["Si", 0.4113, 0.6702, 0.7275], ["Al", 0.8704, 0.5727, 0.7852], ["O", 0.6262, 0.6214, 0.4348], ["O", 0.7683, 0.7788, 0.61], ["O", 0.4194, 0.9015, 0.8459], ["O", 0.1035, 0.6233, 0.9903], ["O", 0.7599, 0.3653, 0.5995], ["O", 0.281, 0.3746, 0.6289], ["O", 0.9284, 0.1629, 0.527], ["Al", 0.9744, 0.3975, 0.921], ["O", 0.3401, 0.1911, 0.7391], ["O", 0.3999, 0.0656, 0.9056], ["Al", 0.5165, 0.201, 0.7353], ["O", 0.6952, 0.5646, 0.9649], ["Al", 0.5722, 0.8839, 0.7474], ["O", 0.407, 0.2542, 0.9602], ["Al", 0.8905, 0.6977, 0.6361], ["Al", 0.3119, 0.8097, 0.5171], ["Si", 0.525, 0.5623, 0.8538], ["O", 0.3386, 0.9354, 0.5523], ["Al", 0.8882, 0.282, 0.8075], ["O", 0.6143, 0.1281, 0.4295], ["Al", 0.341, 0.6264, 0.9199], ["Si", 0.6914, 0.8979, 0.4934], ["O", 0.2624, 0.1612, 0.5925], ["O", 0.9097, 0.5407, 0.6326], ["Al", 0.7851, 0.426, 0.8711], ["O", 0.9254, 0.9753, 0.7981], ["O", 0.5817, 0.9023, 0.909], ["O", 0.7804, 0.9822, 0.9545], ["O", 0.738, 0.5226, 0.761]]}, "definitions": "The barrier for holes is the channel's valence edge less the insulator's, and that for electrons is the insulator's conduction edge less the channel's. By our own rule, the glass's valence edge passes over one filled level for every 20 anions, which in oxides usually puts it 0.2 to 0.7 eV under the highest, and with nitrogen can put it further. Its conduction edge passes over up to as many empty levels that are spread over fewer than ten atoms.", "run_times": ["r²SCAN and HSE06 on the channel's crystal in our DFT code (8 atoms): 26 s on 16 vCPUs (Intel Xeon).", "melt, quench and vibrations of the glass with PET-MAD, 6 runs (122 atoms): 1,939 to 2,261 s each on 4 vCPUs (AMD EPYC, Intel Xeon).", "r²SCAN relaxation of the glass in our DFT code, 6 runs (122 atoms): 97 to 336 s each on 16 vCPUs (AMD EPYC, Intel Xeon).", "levels of the glass in our DFT code, once with HSE06 and twice with dielectric-dependent PBE0, 6 runs (122 atoms): 254 to 381 s each on 16 vCPUs (Intel Xeon).", "melt and quench of the insulator on the channel with PET-MAD, 10 runs (239 atoms): 559 to 1,452 s each on 16 vCPUs (AMD EPYC, Intel Xeon).", "r²SCAN relaxation of the stack in our DFT code, 10 runs (239 atoms): 75 to 259 s each on 16 vCPUs (AMD EPYC, Intel Xeon)."]}